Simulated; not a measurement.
{"formula": "Ga5As3Se3", "space_group": "Pmm2", "property": "point defect", "of": {"defect": "Gd on Ga's site", "site": ["Ga", "2g", 0, 0.3419, 0.0079]}, "method": {"name": "HSE06 supercell at one k-point, with the atoms held where r²SCAN+rVV10 left them after a search in PBEsol, and corrected for its size, with the 4f electrons of Gd held in the core, as many as Gd³⁺ has", "program": "VASP 6.6.1, with our DFT code for the band gap and the permittivities, and pydefect 0.10.1 for the correction", "known_error": "This sort of defect wasn't checked systematically, but donors' levels deeper than 0.1 eV were 0.3 eV from measured ones on average, and anion vacancies' 0.5 eV; any level at which the 4f shell of Gd gains or loses an electron is missing, and so is any charge that needs one; it binds localised holes less deeply than our study in r²SCAN, by up to 2 eV in the widest gaps."}, "notes": ["Charges from +2 to −2 were calculated, in a supercell of 55 atoms whose images lie 9.7 Å apart. There, at one mean-value k-point, away from Γ, VASP relaxed 20 defect structures with PBEsol, and then, with r²SCAN+rVV10, the best at each charge that the defect held. A relaxation stops, often at its first step in the second functional, once it is predicted to gain under 4 meV more in the first or 8 meV in the second, and that gain is counted. One that runs out of steps may have up to 50 meV left. The size correction (after Kumagai and Oba) uses a static permittivity of 11.1 to 12.8 by axis. Of three sites it is on the one that is lowest at a charge of 0, by 0.25 and 2.00 eV in PBEsol. Its other charges were started only there, and on another site its levels may differ.", "The 4f electrons of Gd are held in the core, so any band edge, level or trapping that they would bring is left out.", "An electron that might trap itself beside it wasn't sought. Only the nearest neighbours are listed, so longer bonds may be left out."], "caution": "Some of these results are doubtful; see the notes after them.", "values": {"host_band_gap_eV": 1.47, "stable_charges": null, "transition_levels": [{"charges": "+1/0", "above_valence_band_eV": null, "below_conduction_band_eV": null}]}, "structure": {"cell": {"a": 3.932, "b": 11.768, "c": 5.62}, "sites": [["Ga", "1a", 0, 0, 0], ["Ga", "2g", 0, 0.3419, 0.0079], ["Ga", "2h", 0.5, 0.1695, 0.5033], ["As", "1c", 0.5, 0, 0.2541], ["As", "2g", 0, 0.1718, 0.7573], ["Se", "1b", 0, 0.5, 0.7553], ["Se", "2h", 0.5, 0.3454, 0.2768]], "relaxed_in": "r²SCAN+rVV10", "starting_structure": "a calculated one, made by putting other elements into a structure from the Materials Project or the Crystallography Open Database and relaxing it with the learned potential PET-OMat"}, "ground_state": {"method": "r²SCAN+rVV10", "program": "our DFT code", "energy_above_hull_meV_per_atom": 7, "magnetic_order": "none"}, "notes_on_the_results": {"notes": ["VASP then ran HSE06 on three of the defect's structures and on the perfect cell, with the atoms held. Those are the states that were stable in r²SCAN or might become so, and the hybrid hasn't tested any other charge. The valence-band top is the perfect cell's highest level, moved by r²SCAN's step from its k-point to the true top, and the gap of 1.5 eV is HSE06's by our DFT code.", "A carrier is widely spread in the hybrid. In so small a cell its exchange with itself and the size correction then make its level too deep, so that isn't settled.", "As the Fermi level rises through the gap, the defect's charge seems to go from +1 to 0. (+1/0) isn't settled, and came out 0.04 eV above the valence-band top and 1.43 eV below the conduction-band bottom. No negative state was found to be stable in the gap.", "Counting from the valence-band top, the study from r²SCAN+rVV10's energies, in the same gap, has (+1/0) at 0.09 eV. That study's energy at a charge of +1 isn't plain r²SCAN's, whose self-interaction tends to spread a carrier. The trapped hole's energy is taken from its orbital, as calculated in the same structure without that carrier.", "At a charge of 0, it has 6 Se at 2.71 to 3.23 Å and 1 Ga at 3.19 Å, where Ga had 3 Se at 2.34 to 2.48 Å and 1 As at 2.45 Å (of which 1 As is now 3.53 Å away), and lies 1.6 Å off the site. At a charge of +1, with one unpaired electron and 77% of the atoms' spin on two Se, it has 6 Se at 2.69 to 3.26 Å and 1 Ga at 3.19 Å, where Ga had 3 Se at 2.34 to 2.48 Å and 1 As at 2.45 Å (of which 1 As is now 3.50 Å away), and lies 1.6 Å off the site.", "At a charge of +1 a carrier has a wide orbital, which in so small a cell gains up to 0.10 eV too much by exchange with itself, so it may be bound that much less.", "The remaining notes are on the crystal's structure and ground state.", "At its size, the gap in r²SCAN+rVV10 is typically 20 to 40% too narrow, by our tests, and can be under half the real one."]}, "run_times": {"this_property": ["Our DFT code, r²SCAN single point, 2 runs (11 atoms): 19 s (32 k-points) and 36 s (140 k-points) on 4 vCPUs (AMD EPYC).", "Our DFT code, r²SCAN single point with band energies (11 atoms, 100 k-points, bands at 118 k-points): 21 s on 16 vCPUs (AMD EPYC).", "Our DFT code, r²SCAN single point with band energies (11 atoms, 100 k-points, bands at 26 k-points): 25 s on 4 vCPUs (AMD EPYC).", "Our DFT code, HSE06 single point with band energies (11 atoms, 64 k-points, bands at 1 k-point): 3.2 min on 16 vCPUs (Intel Xeon).", "Our DFT code, r²SCAN single point with band energies (11 atoms, 72 k-points, bands at 4 k-points): 24 s on 4 vCPUs (Intel Xeon).", "Our DFT code, r²SCAN DFPT Γ-point phonons, permittivity and Born charges with their ground state (11 atoms, 100 k-points, further k-points of its own for the field's response): 3.0 min on 16 vCPUs (Intel Xeon).", "pydefect, finite-size charge corrections, 22 runs: 1 to 3 s each on 4 vCPUs, summing to 47 s.", "Its runs, timed or not, include those on the perfect crystal, and the semilocal search for the defect's structures."]}}